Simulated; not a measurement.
{"formula": "Zn2(BO3)Cl", "space_group": "R-3c", "property": "orbital make-up of the electronic states", "method": {"name": "r²SCAN, with Löwdin's projections of the states", "program": "our DFT code", "known_error": "In our tests on 61 crystals, our DFT code and VASP agreed within 0.05 eV on a centre and 1 point on a share nine times in ten, but another choice of orbitals often changes a share by 10 to 60% of itself, and typically moves a centre by 0.1 eV, or by 0.3 for an early metal's d and 0.7 for a metal's p."}, "notes": ["Our DFT code projects the states on free atoms' orbitals, made orthogonal by Löwdin's method, and our own script averages over energy, so counts and shares are approximate.", "A shell's centre is the mean energy of the middle 80% of its filled states, over all its element's atoms, and its marks are the means around their 10% and 90% points. Its count includes its share of the bonds, so a formally empty shell has one too.", "What a shell has below the lowest energy that is counted, as in the 2s bands of N, O and F, is left out, so its count can be short.", "In our tests against measurement (in arXiv:1505.05245 and arXiv:2007.11150), r²SCAN put the d states of Zn and Cd 1.6 to 3.2 eV too high.", "Energies are from the valence-band top, and states are counted down to −12 eV, or −17 for Zn 3d. A shell may have gaps between its marks, so its centre is a mean and needn't be a level. Weight in a distant band can pull a mark far out, and the centre too.", "The shares of the highest filled and the lowest empty state are means over any states that are degenerate with them. Those within 0.3 eV can differ, since a flatter band nearby can outweigh that state.", "The remaining notes are on the crystal's structure and ground state.", "The gap in r²SCAN is typically 20 to 30% too narrow, by our tests."], "caution": "Some of these results are doubtful; see the notes after them.", "values": {"filled_shells": {"Zn 3d": {"electrons_per_atom": 9.9, "centre_eV": -4.17, "lower_mark_eV": -5.4, "upper_mark_eV": -2.1}, "B 2p": {"electrons_per_atom": 1.0, "centre_eV": -4.4, "lower_mark_eV": -6.3, "upper_mark_eV": -2.1}, "O 2p": {"electrons_per_atom": 5.2, "centre_eV": -3.06, "lower_mark_eV": -6.6, "upper_mark_eV": -0.5}, "Cl 3p": {"electrons_per_atom": 5.7, "centre_eV": -1.3, "lower_mark_eV": -4.4, "upper_mark_eV": -0.4}}, "shares_within_0.3_eV_of_the_valence_band_top_percent": {"O 2p": 64, "Cl 3p": 18, "Zn 3d": 16, "the rest": 2}, "shares_within_0.3_eV_of_the_conduction_band_bottom_percent": {"O 2p": 4, "the rest": 96}, "shares_of_the_highest_filled_state_percent": {"O 2p": 73, "Zn 3d": 16, "Cl 3p": 10, "the rest": 1}, "shares_of_the_lowest_empty_state_percent": {"O 2p": 2, "the rest": 98}}, "structure": {"cell": {"a": 4.979, "c": 35.329}, "sites": [["Zn", "12c", 0, 0, 0.0646], ["B", "6a", 0, 0, 0.25], ["O", "18e", 0.2758, 0, 0.25], ["Cl", "6b", 0, 0, 0]], "relaxed_in": "r²SCAN", "starting_structure": "a calculated one, made by putting other elements into a structure from the Materials Project or the Crystallography Open Database and relaxing it with the learned potential PET-OMat"}, "ground_state": {"method": "r²SCAN", "program": "our DFT code", "energy_above_hull_meV_per_atom": 14, "magnetic_order": "none"}, "notes_on_the_results": {"notes": ["The rest of the states lies in shells that aren't named, such as most elements' outer s, or in no orbital, as between the atoms. At the conduction-band bottom it is so large that the named shells are a poor description. Most metals' empty p shells aren't projected on, so their neighbours' counts and shares take in part of that weight."]}, "run_times": {"this_property": ["Our DFT code, r²SCAN single point with density of states (14 atoms, 6×6×6 k-mesh, 13×13×13 k-mesh for the density of states): 35 s on 16 vCPUs (Intel Xeon)."]}}